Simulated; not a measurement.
{"formula": "Ba2LaTaO6", "space_group": "R-3", "property": "electronic permittivity and Born charges", "method": {"name": "HSE06 perturbation theory, with the ions held, on the structure from r²SCAN", "program": "dft", "known_error": "In our tests of HSE06 on 19 crystals without moments, the electronic permittivity was typically 2% from the measured one, and at worst 35% too low."}, "notes": ["The indices and the reflectance, at normal incidence, hold well below the gap and above the vibrations, and the polarisability is by Clausius and Mossotti's relation. A single permittivity is a mean over directions, and the single index and the reflectance follow from the mean electronic permittivity. The principal indices are listed lowest first, and the birefringence is their spread.", "Tensors have x along a and y in the plane of a and b, and a Born tensor is that of the atom at its site's listed position, with a row for each direction of the field.", "The structure's stability wasn't tested in HSE06.", "The values leave out spin–orbit coupling.", "The remaining notes are on the crystal's structure and ground state.", "In a wide-gap oxide of Ti, V, Nb, Ta, Mo or W, the gap in r²SCAN is typically 0 to 15% below the measured edge of absorption, by our tests."], "structure": {"cell": {"a": 6.156, "c": 14.806}, "sites": [["Ba", "6c", 0, 0, 0.2525], ["La", "3a", 0, 0, 0], ["Ta", "3b", 0, 0, 0.5], ["O", "18f", 0.034, 0.4571, 0.2444]], "relaxed_in": "r²SCAN", "starting_structure": "a calculated one from the Materials Project"}, "values": {"electronic_permittivity": 4.07, "refractive_index": 2.02, "principal_refractive_indices": [2.004, 2.026, 2.026], "birefringence": 0.022, "reflectance_below_the_gap": 0.114, "electronic_polarisability_Å3_per_formula_unit": 19.6, "electronic_permittivity_tensor": [[4.1, 0, 0], [0, 4.1, 0], [0, 0, 4.02]], "born_charges_e": [{"site": "Ba", "mean": 2.69, "tensor": [[2.75, 0.03, 0], [-0.03, 2.75, 0], [0, 0, 2.56]]}, {"site": "La", "mean": 4.67, "tensor": [[4.79, -0.3, 0], [0.3, 4.79, 0], [0, 0, 4.41]]}, {"site": "Ta", "mean": 6.77, "tensor": [[6.75, 0.09, 0], [-0.09, 6.75, 0], [0, 0, 6.81]]}, {"site": "O", "mean": -2.8, "tensor": [[-3.08, -0.78, 1.04], [-0.84, -2.6, 0.77], [1.08, 0.77, -2.73]]}]}, "ground_state": {"method": "r²SCAN", "program": "dft", "energy_above_hull_meV_per_atom": 0, "magnetic_order": "none"}, "notes_on_the_results": {"notes": ["The field's first k-mesh was too coarse, so HSE06's response is from a finer one."]}, "run_times": {"this_property": ["HSE06 single point (10 atoms, 16 k-points): 9 s on 16 vCPUs (AMD EPYC).", "HSE06 DFPT permittivity and Born charges with their ground state, 2 runs (10 atoms): 4.7 min (16 k-points) and 11 min (4×4×4 k-mesh, 4×4×4 k-mesh for the field's response in a reduced basis, 8×8×8 k-mesh for the sum of the electric susceptibility, 2×2×2 k-mesh for the exact exchange in that response) on 16 vCPUs (AMD EPYC).", "Together these used 4.2 vCPU-hours."]}}